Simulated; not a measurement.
{"formula": "LiGaRh4O8", "space_group": "F-43m", "property": "dielectric response", "method": {"name": "r²SCAN perturbation theory, at 0 K", "program": "dft", "known_error": "In our tests against measurements, in r²SCAN, electronic permittivities over 5, in transition metals' compounds, were typically 16% too high (12 crystals), and static ones under 20 in those compounds were 13% off (10, mostly measured at room temperature)."}, "notes": ["In our tests on crystals that have gaps under 1.5 eV and no Pb or Bi, the electronic permittivity was up to 40% off.", "The indices and the reflectance, at normal incidence, hold well below the gap and above the vibrations, and the polarisability is by Clausius and Mossotti's relation.", "Tensors have x along a and y in the plane of a and b, and a Born tensor is that of the atom at its site's listed position, with a row for each direction of the field. An element's sites are numbered in the structure's order.", "The listed frequencies are harmonic, at Γ and transverse, with each degenerate set given once. Stability away from Γ wasn't calculated.", "The static permittivity is for a cell that keeps its shape, so it leaves out any part from a piezoelectric strain.", "The remaining notes are on the crystal's structure and ground state.", "In our tests on compounds of Rh, Ir, Pd, Pt or Au with oxygen or a halogen, the gap in r²SCAN was typically 30 to 50% narrower than HSE06's, which may itself be too wide."], "caution": "Some of these results are doubtful; see the notes after them.", "values": {"static_permittivity": 9.97, "electronic_permittivity": 6.56, "ionic_permittivity": 3.41, "refractive_index": 2.56, "principal_refractive_indices": [2.561, 2.561, 2.561], "birefringence": 0.0, "reflectance_below_the_gap": 0.192, "electronic_polarisability_Å3_per_formula_unit": 23.6, "static_permittivity_tensor": [[9.97, 0, 0], [0, 9.97, 0], [0, 0, 9.97]], "electronic_permittivity_tensor": [[6.56, 0, 0], [0, 6.56, 0], [0, 0, 6.56]], "born_charges_e": [{"site": "Li", "mean": 1.26}, {"site": "Ga", "mean": 3.06}, {"site": "Rh", "mean": 2.77, "tensor": [[2.77, 0.44, 0.44], [0.44, 2.77, 0.44], [0.44, 0.44, 2.77]]}, {"site": "O1", "mean": -2.16, "tensor": [[-2.16, -0.05, -0.05], [-0.05, -2.16, -0.05], [-0.05, -0.05, -2.16]]}, {"site": "O2", "mean": -1.69, "tensor": [[-1.69, 0.04, 0.04], [0.04, -1.69, 0.04], [0.04, 0.04, -1.69]]}], "infrared_active_frequencies_cm-1": [207, 284, 377, 496, 529, 562, 573], "permittivity_that_each_adds": [0.17, 0.05, 0.38, 1.43, 0.86, 0.05, 0.48], "other_optical_frequencies_cm-1": [177, 284, 387, 432, 442, 503, 509, 578, 622], "highest_polar_longitudinal_frequency_cm-1": 637}, "structure": {"cell": {"a": 8.472}, "sites": [["Li", "4a", 0, 0, 0], ["Ga", "4c", 0.25, 0.25, 0.25], ["Rh", "16e", 0.6269, 0.6269, 0.6269], ["O", "16e", 0.3792, 0.3792, 0.3792], ["O", "16e", 0.8637, 0.8637, 0.8637]], "relaxed_in": "r²SCAN", "starting_structure": "a calculated one from the Materials Cloud three-dimensional crystals database, as copied in the data set Massive Atomic Diversity"}, "ground_state": {"method": "r²SCAN", "program": "dft", "energy_above_hull_meV_per_atom": 11, "magnetic_order": "none"}, "notes_on_the_results": {"notes": ["The k-mesh may be coarse for the vibrations. It wasn't refined further, since a small error in their forces would change the static permittivity by under 4%.", "The least direct gap is only 1.22 eV in r²SCAN, whose gaps are usually too narrow, so the electronic permittivity and the figures that grow with it may be too large. In our tests r²SCAN's ε∞ was 7% above measurement in GaAs, but 29% in Cu₂O, whose band edge has d states.", "Of the 3.41 that the ions add to the mean permittivity, 1.43 comes from the vibration at 496 cm⁻¹ (kinetic energy 86% O), 0.86 from that at 529 cm⁻¹ (84% O and 11% Rh) and 0.48 from that at 573 cm⁻¹ (92% O). The lowest vibration that adds 0.1 or more is at 207 cm⁻¹ (68% Ga and 23% Rh), and adds 0.17. The polar vibrations' mean frequency, weighted by what each adds and taken over inverse squares, is 439 cm⁻¹.", "The lowest optical vibration's kinetic energy is 88% Rh and 12% O, and the highest one's 100% O."]}, "run_times": {"this_property": ["r²SCAN DFPT Γ-point phonons, permittivity and Born charges with their ground state (14 atoms, 6×6×6 k-mesh, further k-points of its own for the field's response): 51 s on 16 vCPUs (AMD EPYC)."]}}